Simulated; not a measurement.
{"property": "XPS core-level shifts at a defect", "host": "wurtzite GaN", "formula": "GaN", "space_group": "P6_3mc", "defect": "O on a site of N", "symbol": "O_N(+1)", "charge": 1, "series": ["Core-level shifts of the host's atoms around a guest on a site of N in wurtzite GaN"], "method": "Every value is calculated by DFT, and not measured, in the plane-wave PAW program VASP 6.6.1. The cell has 156 sites, on a lattice from r²SCAN in our DFT code, with one mean-value k-point, a cutoff of 410 eV, a finer grid for the density than usual and the PAW files Ga_d_GW, N and O. The start is the lowest state of this charge in an earlier search of many sites, shapes and spins, in r²SCAN and HSE06. Its relaxation is in the meta-GGA r²SCAN, as a closed shell. That state's bonds, charges and core levels are used to choose at most three atoms, within 5.5 Å of the defect. On that structure, r²SCAN, the screened hybrid HSE06 and the GGA PBEsol give each one's binding energy as the difference of two total energies (ΔSCF), without and with a whole core hole. Its electron leaves the cell, the valence electrons relax, and the atoms and the other core electrons are held. The hole has no spin, and there is no spin–orbit coupling. Such an energy holds a constant of the PAW file, so only its shift is given, from a reference in the same supercell. Our own code aligns each cell with the perfect one by its far atoms' core levels, and takes out the potential of a charged defect's images, as Kumagai and Oba's point charges (Phys. Rev. B 89, 195205) in the crystal's calculated static permittivity. Bader charges are from critic2, with the smooth valence density summed in the whole density's basins, so they can differ from all-electron ones. The warm-ups start from neutral atoms' density, which in a charged cell draws a harmless warning from VASP's mixer (BRMIX).", "definitions": "A positive shift is to a higher binding energy. It's that between two peaks of one sample, with one Fermi level, in the limit of few defects. A defect that moves the Fermi level also moves all the peaks together, which isn't counted. A charged defect's own potential is counted, with no screening by free carriers or by a nearby defect of the other sign. The initial-state part is from the Kohn–Sham core level in the ground state, and the screening part is the rest, which is negative where the electrons screen the hole better than at the reference. The final state is the one that an SCF with a closed shell reached, and there are no satellites, widths or intensities. Few atoms lie beside a dilute defect, so a shift doesn't show that its peak could be seen. A small v is a vacancy.", "lab_check": "This method missed its lab check, whose mark was a mean miss of 25%. On 36 shifts of a host's atom with one or two known bonds changed, r²SCAN's mean miss was 0.63 eV, or 56% of the measured shifts' mean size (59% in HSE06 and 52% in PBEsol). Of the 34 that were measured at 0.3 eV or more, it gave 33 the right sign and 1 almost no shift, but it gave the smaller shift of Si–H in silicon the wrong sign. All are lines of O, C, Si, Ge or As, so no metal's line was checked, and none was measured at a lone defect in a bulk crystal. They are of the same bond at a surface, at an interface or in a film, where its strain, screening and charge differ. Our shift was too large in 13 of the 14 where our defect was charged (mostly O–H), and too small in 15 of the 22 where it was neutral. On 6 shifts between two forms of a guest, mostly in heavily doped or implanted samples, r²SCAN's mean miss was 2.55 eV (89%), with every sign right. Most of that miss is from two shifts in SiO₂ between forms of opposite charge, which it made about 2.5 times too large.", "known_error": "In our tests in r²SCAN, a cell about twice as large moved 35 shifts at 16 charged defects by a mean 0.02 eV (1.5% of their mean size) and at most 0.08, and 12 shifts at 6 neutral ones by a mean 0.04 eV (6%) and at most 0.15, at a deep defect in silicon. A cutoff of 600 eV with harder PAW files for the light elements moved 20 shifts by a mean 0.01 eV (0.7%). Like atoms' core levels in the perfect cells differ by up to 0.04 eV, and mostly by under 0.01, so a shift of under 0.1 eV means little. Searching 61 defects again, with three times the random moves, found a lower state at 7 of their 183 stable charges (4%).", "notes": ["O's own line isn't given, as this defect is the reference for O's other forms in this crystal."], "lines": [{"line": "Ga 2p", "atom": "Ga4", "which": "the Ga whose bonds the defect changes most, or one of several such, which is on or near a site of its own, 2.0 Å from the nearest part of the defect", "neighbours_in_r²SCAN": "3 N at 1.92 Å and 1 O at 2.03 Å", "Bader_charge_in_r²SCAN_e": 1.65, "against": "the line of Ga in the perfect crystal", "shift_eV": {"r²SCAN": 0.9, "HSE06": 0.93, "PBEsol": 0.86}, "agreement_between_methods": "The three methods agree on the sign. They span 0.07 eV, or 8% of their mean size.", "parts_in_r²SCAN_eV": {"initial_state": 0.84, "screening": 0.06}, "alignment_and_images_included_in_r²SCAN_eV": 0.32, "reference_sites_in_r²SCAN": [{"neighbours": "4 N at 1.95 Å", "Bader_charge_e": 1.61}]}, {"line": "N 1s", "atom": "N11", "which": "of the N at and around the defect, the one with the largest initial-state shift, which is on or near a site of its own, 3.2 Å from the nearest part of the defect", "neighbours_in_r²SCAN": "4 Ga at 1.92 to 1.96 Å", "Bader_charge_in_r²SCAN_e": -1.61, "against": "the line of N in the perfect crystal", "shift_eV": {"r²SCAN": 0.5, "HSE06": 0.51, "PBEsol": 0.48}, "agreement_between_methods": "The three methods agree on the sign. They span 0.03 eV, or 6% of their mean size.", "parts_in_r²SCAN_eV": {"initial_state": 0.5, "screening": 0.0}, "alignment_and_images_included_in_r²SCAN_eV": 0.32, "reference_sites_in_r²SCAN": [{"neighbours": "4 Ga at 1.95 Å", "Bader_charge_e": -1.61}]}], "structure_in_r²SCAN": {"shape": "One O lies on a 4-fold site of N, with 4 Ga at 2.03 to 2.04 Å.", "largest_force_eV_per_Å": 0.03, "triplet_above_the_closed_shell_at_this_structure_and_k_point_eV": 3.08, "nearest_and_most_shifted_atoms": {"columns": "atom, x, y and z (Å from the defect's middle), Bader charge (e), and initial-state shift (eV; Ga 2p and N 1s) from its own site in the perfect crystal, or for one of the defect's own atoms from its reference", "rows": ["O1 0.000 0.000 0.000 -1.32 –", "Ga2 -1.659 0.957 0.665 +1.65 +0.84", "Ga3 0.000 -1.917 0.663 +1.65 +0.83", "Ga4 1.660 0.958 0.666 +1.65 +0.84", "Ga5 0.000 0.000 -2.041 +1.65 +0.83", "N6 1.592 0.919 -2.575 -1.61 +0.50", "N7 -1.593 0.919 -2.575 -1.61 +0.50", "N8 0.000 -1.840 -2.575 -1.61 +0.50", "N9 -1.585 0.914 2.586 -1.61 +0.49", "N10 0.000 -1.830 2.586 -1.61 +0.49", "N11 1.585 0.915 2.587 -1.61 +0.50", "N12 3.174 -0.006 -0.001 -1.61 +0.48", "N13 -3.174 -0.006 -0.001 -1.61 +0.48", "N14 1.582 2.753 -0.002 -1.61 +0.48", "N15 1.593 -2.746 -0.001 -1.61 +0.48", "N16 -1.582 2.753 -0.001 -1.61 +0.49"]}, "primitive_cell_Å": ["3.1839 0.0000 0.0000", "-1.5920 2.7574 0.0000", "0.0000 0.0000 5.1846"], "supercell_matrix": [[3, -1, 1], [-2, -3, 2], [1, -2, -2]], "nearest_image_Å": 12.6}, "run_times": ["r²SCAN relaxation in VASP, with core levels and a triplet's single point (156 atoms): 1,274 s on 16 vCPUs (Intel Xeon).", "r²SCAN relaxation of the perfect cell in VASP, with core levels (156 atoms): 701 s on 16 vCPUs (AMD EPYC).", "r²SCAN single point in VASP, and its Bader charges in critic2, 2 runs (156 atoms): 605 to 937 s each on 16 vCPUs (AMD EPYC).", "r²SCAN single points without a core hole and with each, in VASP, from a semilocal warm-up, 3 runs (156 atoms): 970 to 1,136 s each on 16 vCPUs (AMD EPYC).", "HSE06 single point without a core hole, in VASP, from a semilocal warm-up, 2 runs (156 atoms): 2,531 to 3,015 s each on 16 vCPUs (AMD EPYC).", "HSE06 single point with a core hole, in VASP, from a semilocal warm-up, 4 runs (156 atoms): 1,786 to 2,890 s each on 16 vCPUs (AMD EPYC, Intel Xeon).", "PBEsol single points without a core hole and with each, in VASP, from a semilocal warm-up, 3 runs (156 atoms): 486 to 1,067 s each on 16 vCPUs (AMD EPYC).", "PBEsol single point without a core hole, in VASP, from a semilocal warm-up (156 atoms): 181 s on 16 vCPUs (Intel Xeon)."]}